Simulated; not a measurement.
{"formula": "Sc4BiSbN", "space_group": "Cmcm", "property": "plasma frequency and Fermi velocity", "method": {"name": "r²SCAN", "program": "The DFT code and BoltzTraP2 26.3.1", "known_error": "In our tests on 28 metals, its plasma frequencies missed the measured ones by 13% in the median and were mostly too high, most of all in the magnets Fe and FeSn, at 1.7 and 2.6 times the measured."}, "notes": ["BoltzTraP2 interpolated the bands from 2240 irreducible k-points. The sums over the Fermi surface are at 300 K, without spin–orbit coupling. The plasma frequency is Drude's, unscreened. All electrons are taken to have one mean free path λ, which isn't calculated. Correlations that make electrons heavier are left out.", "These are the figures of the magnetic order that is given, and can change much with that order."], "caution": "The crystal's structure or ground state is in some doubt; see the notes after the results.", "values": {"plasma_frequency_eV": 2.74, "rms_fermi_velocity_1e5_m_per_s": 2.96, "resistivity_times_mean_free_path_1e-16_ohm_m2": 21.6, "lowest_plasma_frequency_eV": 2.08, "highest_plasma_frequency_eV": 3.05, "resistivity_times_mean_free_path_along_best_axis_1e-16_ohm_m2": 18.2, "resistivity_times_mean_free_path_along_worst_axis_1e-16_ohm_m2": 32.6, "spin_polarisation_of_current_percent": 6}, "structure": {"cell": {"a": 6.178, "b": 15.087, "c": 6.179}, "sites": [["Sc", "4c", 0, 0.0938, 0.25], ["Sc", "4c", 0, 0.4021, 0.25], ["Sc", "8d", 0.25, 0.25, 0], ["Bi", "4c", 0, 0.6013, 0.25], ["Sb", "4c", 0, 0.8947, 0.25], ["N", "4c", 0, 0.2493, 0.25]], "relaxed_in": "r²SCAN", "starting_structure": "a calculated one from the Alexandria database"}, "ground_state": {"method": "r²SCAN", "program": "dft", "energy_above_hull_meV_per_atom": 64, "magnetic_order": "ferromagnetic", "kind_of_order_is_decided_in_this_method": false}, "notes_on_the_results": {"notes": ["The plasma frequency is 3.05 eV along c, 2.99 along a and 2.08 along b, with a root mean square of 2.74.", "The resistivity times λ is 18.2 × 10⁻¹⁶ Ω m² along c, 18.7 along a and 32.6 along b, with a harmonic mean of 21.6.", "The mean plasma frequency is 2.00 eV for the majority spin and 1.88 eV for the minority spin, which add in squares. In these sums the two spins have 0.20 and 0.47 states per eV and atom, with root-mean-square velocities of 3.94 and 2.42 × 10⁵ m/s. With one relaxation time, the current's spin polarisation is 6%, in favour of the majority spin.", "The remaining notes are on the crystal's structure and ground state.", "The magnetic order is undecided, since the lowest states are too close to rank with confidence. DFT often gives a metal weak moments that the real one lacks, so this one's may not be real."]}, "run_times": {"this_property": ["r²SCAN single point with band energies, 12 runs (14 atoms, 320 k-points, spin-polarised): from 31 s (bands at 60 k-points) to 2.5 min (bands at 404 k-points) on 16 vCPUs, summing to 15 min.", "BoltzTraP2, band interpolation and Boltzmann transport, 5 runs (14 atoms, 17 bands): from 3 s (60 irreducible k-points) to 29 s (2,240 irreducible k-points) on 4 vCPUs (Intel Xeon), summing to 46 s.", "Together these used 3.9 vCPU-hours."]}}